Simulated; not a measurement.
{"series": "Loss of Me from InMeₙH₃₋ₙ as a radical, in the gas", "what_changes": "the number of Me ligands, n", "about": "These values are gathered from the members' own records, and the series may have further members that aren't given here. A pair of members is compared in the methods that have both. The methods disagree on it if two put it in opposite orders, each by more than any stated margin, and it's otherwise too close to tell if one is within that margin. Signs are counted likewise. A percentage is null where the mean size is within the margin. Agreement between methods doesn't show that they're right.", "quantities": [{"quantity": "the reaction's enthalpy at 298 K, in kJ/mol", "methods_and_checks": ["Single points, in Gaussian bases, on PBE0-D3(BJ) structures, with shared vibrational and spin–orbit terms. CCSD(T) is in a triple-zeta basis, with MP2's correction to quadruple zeta. A member may never have been made. The check that follows covers only the members that are marked as within it. On 36 measured main-group bond enthalpies (nearly all to H, halogens or alkyls, and none of them to Ga or In), ωB97M-V is off by a mean of 10 kJ/mol (3.1%), and passes the marks that were set beforehand."], "members": [{"member": "InH2Me", "ωB97M-V": 272.5, "PBE0-D3(BJ)": 260.9, "r²SCAN-D4": 244.0, "ωB97M(2)": 273.7, "CCSD(T)": 268.7}, {"member": "InHMe2", "ωB97M-V": 271.1, "PBE0-D3(BJ)": 258.8, "r²SCAN-D4": 241.5, "ωB97M(2)": 272.0, "CCSD(T)": 267.1}, {"member": "InMe3", "ωB97M-V": 269.9, "PBE0-D3(BJ)": 256.8, "r²SCAN-D4": 239.1, "ωB97M(2)": 270.3, "CCSD(T)": 265.6}], "agreement": {"margin": 4.0, "all methods": {"on_each_member's_sign": {"agree": 3, "disagree": 0}, "on_each_pair's_order": {"agree": 0, "disagree": 0, "too_close_to_tell": 3}}, "PBE0-D3(BJ) against ωB97M-V": {"on_each_member's_sign": {"agree": 3, "disagree": 0}, "on_each_pair's_order": {"agree": 0, "disagree": 0, "too_close_to_tell": 3}, "mean_difference": -12.3, "mean_absolute_difference_as_percent_of_the_mean_size": 4.5, "mean_absolute_difference_in_changes_between_members_as_percent_of_their_mean_size": null}, "r²SCAN-D4 against ωB97M-V": {"on_each_member's_sign": {"agree": 3, "disagree": 0}, "on_each_pair's_order": {"agree": 0, "disagree": 0, "too_close_to_tell": 3}, "mean_difference": -29.6, "mean_absolute_difference_as_percent_of_the_mean_size": 10.9, "mean_absolute_difference_in_changes_between_members_as_percent_of_their_mean_size": null}, "ωB97M(2) against ωB97M-V": {"on_each_member's_sign": {"agree": 3, "disagree": 0}, "on_each_pair's_order": {"agree": 0, "disagree": 0, "too_close_to_tell": 3}, "mean_difference": 0.833, "mean_absolute_difference_as_percent_of_the_mean_size": 0.3, "mean_absolute_difference_in_changes_between_members_as_percent_of_their_mean_size": null}, "CCSD(T) against ωB97M-V": {"on_each_member's_sign": {"agree": 3, "disagree": 0}, "on_each_pair's_order": {"agree": 0, "disagree": 0, "too_close_to_tell": 3}, "mean_difference": -4.03, "mean_absolute_difference_as_percent_of_the_mean_size": 1.5, "mean_absolute_difference_in_changes_between_members_as_percent_of_their_mean_size": null}}}, {"quantity": "the length of the bond that breaks, in Å", "methods_and_checks": ["Relaxed in PBE0-D3(BJ), in the DFT code. On 33 measured gas-phase bond lengths, PBE0-D3(BJ) is off by a mean of 0.009 Å (0.5%), and passes the marks that were set beforehand."], "members": [{"member": "InH2Me", "PBE0-D3(BJ)": 2.153}, {"member": "InHMe2", "PBE0-D3(BJ)": 2.159}, {"member": "InMe3", "PBE0-D3(BJ)": 2.166}]}]}